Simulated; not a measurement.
{"material": "amorphous SiO₂/largely crystalline HfO₂ with an oxide layer of 75% Mg and 25% Zr", "family": "dipole layers between amorphous silica and largely crystalline hafnia", "design": {"dopant": "Zr", "codopant": "Mg", "share": 75}, "added_cations_1e14_per_cm2": {"Mg": 5.44, "Zr": 1.81}, "method": "Learned potentials made this structure. NEP89 quenched the two films, and PET-MAD relaxed them, and then, with every mass set to 25 u, melted the middle of the stack at 5000 K, held it at 3200 K for 4.5 ps, cooled it to 1400 K in 9 ps and then to 100 K, and relaxed it. r²SCAN at 500 eV (PAW, Γ point, dipole correction) then relaxed it for up to 12 steps, towards 0.12 eV/Å. Atoms tagged 0 stayed where the potentials put them, and those tagged 2 moved as one body. The undoped stacks' and crystalline oxides' values were calculated beforehand in the DFT code, with the same PAW files. A threshold shift is the vacuum step of a blank, which is the same stack with a layer of HfO₂, less this stack's.", "check_against_measurements": "This method missed its check: for six elements, differences between mean shifts were 0.32 V off, where 0.25 was allowed and predicting no change gives 0.44. That supports a large change's direction, and not its size. The other quantities are unchecked. No measured shift was compared for Zr.", "limits": "There is no silicon channel, gate metal or fixed charge, and the layer was put at the interface by hand. The potentials have no explicit long-range electrostatics. PET-MAD's energies favour large dipoles more than r²SCAN's do, so it probably exaggerates differences between layers. The slab's free faces can set its gap. The melt's height is fixed by an assumed volume for each oxide, which the added thickness mostly repeats.", "note": "This is one small glass. Its step scatters from glass to glass by 0.6 to 1.2 V, depending on the layer, so only the mean of many is a prediction. A state's shares are as the DFT code divides it among the atoms, and another division would give other shares.", "zero_of_the_shifts": "The blank only adds HfO₂ to HfO₂, which should shift nothing, yet its vacuum step lies 0.26 ± 0.05 V from that of the stack with no layer, for an unknown cause. So the zero of these shifts is unsure by about that much, and those from the blank were mostly more negative than the measured ones. This layer's mean shift is negative from the blank and positive from the stack with no layer, so the calculation doesn't show which way it moves a threshold.", "threshold_shift_of_all_cells_V": {"mean": -0.155, "standard_error": 0.074, "cells": 128, "mean_from_the_stack_with_no_layer": 0.11}, "r2SCAN": {"vacuum_step_hafnia_less_silica_eV": -1.101, "slab_gap_eV": 3.936, "highest_filled_state_shares": {"Si": 0.01, "O": 0.94, "Hf": 0.01, "Mg": 0.04, "Zr": 0.0}, "lowest_empty_state_shares": {"Si": 0.01, "O": 0.29, "Hf": 0.04, "Mg": 0.01, "Zr": 0.65}, "threshold_shift_V": -0.426, "largest_force_left_eV_per_angstrom": 0.117, "dopants": {"Mg": {"effective_coordination_number": 4.2, "oxygen_bond_angstrom": 1.996, "share_of_its_oxygens_on_Si": 0.47, "share_of_its_oxygens_on_Hf": 0.58}, "Zr": {"effective_coordination_number": 4.33, "oxygen_bond_angstrom": 2.051, "share_of_its_oxygens_on_Si": 0.78, "share_of_its_oxygens_on_Hf": 0.33}}, "Si_O_Si_bridges": 41, "oxygens_on_one_Si": 14, "O_O_bonds": 0}, "structure_from_the_learned_potentials": {"cell_angstrom": [10.5, 10.5, 29.0], "elements": "Si O O O O O O O O O Si O Si O O Si Si Si O O O O Si O O O O O Si O O Si O O O Si Si O O O O O O O O Si O Si O O Si Si Si O Si Si Si Si O O Si O O Si O O O Si O O Si O O O Hf Hf Hf O O Hf Hf O O O O Hf O O O Hf O O Hf O O O Hf O O Hf Hf Hf O Hf O O O O Hf O Hf O O O Hf Hf O O O O Hf O Hf O Hf O O O O Hf O O O O O O O Hf O O O O Hf Hf O Mg O O O Mg O O O Mg Zr O Mg O Zr O Mg Mg", "tags": "101111111000101100001001001001001111110001001000101111111000110011000111211211111111222211121212121221211221222221112122212122121222112111211222111111111111111111", "positions_angstrom": [[8.54, 4.807, 13.268], [1.604, 3.578, 8.875], [9.037, 1.53, 10.009], [0.675, 2.56, 11.11], [8.056, 5.223, 11.804], [8.032, 9.652, 10.035], [7.347, 10.368, 12.473], [5.414, 4.414, 10.584], [4.724, 1.634, 10.341], [5.848, 6.997, 9.238], [1.526, 3.075, 7.342], [8.261, 9.441, 5.611], [8.657, 10.489, 13.418], [1.726, 1.472, 7.277], [9.827, 7.175, 12.099], [2.187, 6.637, 11.12], [8.939, 3.014, 6.257], [4.393, 4.19, 7.284], [9.164, 0.213, 7.734], [5.529, 4.785, 6.226], [3.093, 3.418, 11.192], [5.599, 0.946, 6.44], [9.341, 0.075, 6.116], [3.202, 0.69, 16.068], [7.541, 5.536, 7.795], [2.897, 3.779, 6.678], [0.592, 7.399, 14.892], [0.413, 10.182, 5.854], [8.28, 0.438, 9.054], [2.126, 6.758, 12.71], [4.138, 5.215, 8.517], [7.196, 8.347, 6.243], [7.816, 3.541, 14.026], [5.465, 9.646, 10.851], [0.45, 10.351, 10.42], [1.726, 1.312, 16.059], [1.622, 9.425, 9.745], [5.291, 2.704, 12.643], [1.435, 9.415, 8.094], [3.192, 10.084, 6.206], [8.231, 4.339, 5.554], [9.24, 9.21, 14.127], [5.116, 2.912, 7.98], [6.744, 0.899, 8.769], [8.546, 6.756, 9.81], [7.1, 5.345, 6.236], [7.702, 2.66, 7.281], [7.386, 6.855, 8.739], [2.93, 10.176, 10.356], [7.171, 6.848, 5.555], [10.29, 1.211, 10.987], [4.86, 5.781, 9.826], [1.672, 3.706, 10.48], [8.316, 6.015, 14.287], [4.454, 0.069, 9.989], [8.477, 6.793, 11.418], [6.987, 9.334, 11.244], [1.708, 10.411, 6.838], [7.702, 8.119, 7.772], [9.097, 1.572, 5.465], [4.674, 3.046, 11.181], [4.188, 4.506, 17.612], [4.488, 10.1, 8.435], [6.295, 1.896, 7.578], [1.587, 7.898, 10.269], [1.225, 1.064, 17.639], [5.653, 8.899, 6.261], [4.717, 10.113, 6.826], [10.487, 3.394, 6.768], [1.325, 5.262, 10.784], [3.894, 9.908, 15.243], [3.757, 6.508, 10.726], [4.637, 6.132, 23.534], [1.26, 6.168, 19.875], [7.928, 4.545, 19.573], [6.076, 9.635, 22.008], [5.425, 2.823, 17.977], [6.243, 2.679, 19.858], [6.185, 5.885, 15.934], [10.131, 2.541, 18.312], [7.436, 7.853, 19.372], [6.087, 0.902, 17.906], [8.755, 9.524, 19.677], [6.464, 6.058, 19.935], [2.195, 6.134, 23.483], [0.825, 2.634, 22.003], [9.888, 9.634, 23.534], [4.961, 0.885, 21.717], [8.222, 1.136, 14.494], [7.538, 0.802, 19.398], [9.172, 5.74, 16.573], [10.21, 7.884, 21.72], [7.632, 4.638, 15.939], [4.962, 7.883, 21.721], [7.061, 4.077, 17.831], [10.211, 4.385, 21.718], [2.379, 8.043, 19.441], [2.195, 2.634, 23.476], [7.229, 7.828, 11.756], [8.741, 4.382, 23.112], [6.078, 2.634, 22.013], [10.355, 6.255, 18.068], [9.888, 6.133, 23.534], [10.104, 9.594, 18.27], [3.473, 9.753, 19.038], [4.961, 4.383, 21.72], [2.237, 0.882, 21.521], [3.628, 6.577, 18.876], [0.826, 6.135, 22.008], [2.195, 9.638, 23.481], [3.489, 4.381, 23.109], [7.446, 2.636, 23.49], [7.489, 4.379, 21.527], [6.104, 7.876, 17.922], [2.726, 4.701, 19.219], [4.746, 6.617, 16.991], [7.489, 0.889, 21.528], [3.575, 2.544, 19.016], [7.488, 7.884, 21.526], [4.636, 9.633, 23.532], [3.489, 0.882, 23.106], [8.718, 2.483, 19.709], [6.075, 6.132, 22.01], [1.494, 4.752, 17.717], [3.49, 7.882, 23.11], [7.446, 9.637, 23.481], [6.269, 9.642, 19.904], [2.239, 4.385, 21.522], [1.017, 9.777, 19.86], [8.74, 7.883, 23.11], [9.889, 2.632, 23.532], [10.21, 0.883, 21.716], [0.576, 0.65, 15.109], [3.346, 6.13, 15.651], [4.636, 2.631, 23.535], [5.896, 2.874, 15.839], [1.04, 2.502, 19.827], [2.436, 0.963, 19.45], [7.446, 6.135, 23.483], [9.075, 0.79, 17.891], [8.926, 6.463, 19.491], [2.238, 7.883, 21.526], [0.826, 9.634, 22.006], [8.741, 0.883, 23.111], [1.627, 2.848, 15.532], [2.547, 7.349, 14.494], [9.065, 8.162, 17.406], [10.12, 4.276, 13.445], [4.346, 8.788, 16.33], [9.156, 7.472, 15.407], [1.08, 8.02, 17.949], [9.75, 4.408, 18.708], [9.4, 3.03, 16.301], [5.202, 9.618, 18.075], [6.181, 1.846, 14.218], [2.724, 9.293, 14.309], [2.666, 4.429, 16.192], [5.137, 0.173, 14.517], [9.946, 2.485, 14.588], [9.818, 0.895, 12.564], [0.365, 6.221, 13.337], [0.707, 9.284, 14.329]]}, "structure_after_r2SCAN": {"cell_angstrom": [10.5, 10.5, 29.0], "elements": "Si O O O O O O O O O Si O Si O O Si Si Si O O O O Si O O O O O Si O O Si O O O Si Si O O O O O O O O Si O Si O O Si Si Si O Si Si Si Si O O Si O O Si O O O Si O O Si O O O Hf Hf Hf O O Hf Hf O O O O Hf O O O Hf O O Hf O O O Hf O O Hf Hf Hf O Hf O O O O Hf O Hf O O O Hf Hf O O O O Hf O Hf O Hf O O O O Hf O O O O O O O Hf O O O O Hf Hf O Mg O O O Mg O O O Mg Zr O Mg O Zr O Mg Mg", "tags": "101111111000101100001001001001001111110001001000101111111000110011000111211211111111222211121212121221211221222221112122212122121222112111211222111111111111111111", "positions_angstrom": [[8.437, 5.194, 13.425], [1.604, 3.578, 8.875], [9.019, 1.573, 9.974], [0.629, 2.661, 11.105], [7.977, 5.417, 11.92], [8.032, 9.681, 10.056], [7.301, 10.487, 12.474], [5.418, 4.451, 10.574], [4.746, 1.687, 10.379], [5.848, 6.997, 9.238], [1.526, 3.075, 7.342], [8.261, 9.441, 5.611], [8.559, 10.809, 13.422], [1.726, 1.472, 7.277], [9.771, 7.377, 12.09], [2.178, 6.715, 11.148], [8.939, 3.014, 6.257], [4.393, 4.19, 7.284], [9.164, 0.213, 7.734], [5.529, 4.785, 6.226], [3.076, 3.464, 11.175], [5.599, 0.946, 6.44], [9.341, 0.075, 6.116], [3.022, 1.241, 16.212], [7.541, 5.536, 7.795], [2.897, 3.779, 6.678], [0.527, 7.862, 14.908], [0.413, 10.182, 5.854], [8.28, 0.438, 9.054], [2.097, 6.937, 12.738], [4.138, 5.215, 8.517], [7.196, 8.347, 6.243], [7.674, 4.005, 14.259], [5.439, 9.704, 10.855], [0.446, 10.443, 10.396], [1.559, 1.884, 16.253], [1.61, 9.493, 9.745], [5.238, 2.899, 12.699], [1.435, 9.415, 8.094], [3.192, 10.084, 6.206], [8.231, 4.339, 5.554], [9.129, 9.642, 14.318], [5.116, 2.912, 7.98], [6.744, 0.899, 8.769], [8.529, 6.778, 9.827], [7.1, 5.345, 6.236], [7.702, 2.66, 7.281], [7.386, 6.855, 8.739], [2.914, 10.269, 10.33], [7.171, 6.848, 5.555], [10.267, 1.296, 10.972], [4.843, 5.807, 9.827], [1.655, 3.772, 10.476], [8.207, 6.464, 14.363], [4.448, 0.13, 9.982], [8.431, 6.937, 11.424], [6.962, 9.44, 11.265], [1.708, 10.411, 6.838], [7.702, 8.119, 7.772], [9.097, 1.572, 5.465], [4.66, 3.113, 11.194], [4.007, 5.163, 17.785], [4.488, 10.1, 8.435], [6.295, 1.896, 7.578], [1.597, 7.974, 10.283], [1.054, 1.682, 17.828], [5.653, 8.899, 6.261], [4.717, 10.113, 6.826], [10.487, 3.394, 6.768], [1.337, 5.334, 10.796], [3.73, 10.449, 15.425], [3.744, 6.535, 10.738], [4.444, 6.816, 23.713], [1.065, 6.838, 20.039], [7.725, 5.204, 19.738], [5.883, 10.319, 22.187], [5.238, 3.474, 18.146], [6.054, 3.373, 20.025], [6.031, 6.547, 16.068], [9.947, 3.203, 18.513], [7.227, 8.505, 19.569], [5.917, 1.554, 18.091], [8.56, 10.161, 19.813], [6.261, 6.722, 20.114], [2.003, 6.818, 23.662], [0.633, 3.318, 22.181], [9.695, 10.318, 23.713], [4.768, 1.569, 21.895], [8.091, 1.567, 14.379], [7.362, 1.458, 19.568], [8.978, 6.35, 16.713], [10.017, 8.568, 21.899], [7.427, 5.253, 16.086], [4.77, 8.567, 21.9], [6.867, 4.737, 17.987], [10.019, 5.069, 21.897], [2.19, 8.706, 19.611], [2.003, 3.319, 23.655], [7.163, 7.927, 11.756], [8.549, 5.067, 23.29], [5.886, 3.318, 22.192], [10.155, 6.918, 18.208], [9.695, 6.818, 23.713], [9.921, 10.243, 18.419], [3.289, 10.415, 19.236], [4.769, 5.067, 21.899], [2.044, 1.566, 21.7], [3.436, 7.243, 19.037], [0.634, 6.819, 22.187], [2.003, 10.322, 23.66], [3.297, 5.066, 23.288], [7.254, 3.321, 23.669], [7.297, 5.064, 21.706], [5.946, 8.529, 18.087], [2.521, 5.372, 19.372], [4.575, 7.259, 17.15], [7.296, 1.574, 21.706], [3.389, 3.182, 19.169], [7.296, 8.568, 21.705], [4.444, 10.317, 23.711], [3.297, 1.566, 23.285], [8.531, 3.15, 19.894], [5.883, 6.817, 22.189], [1.314, 5.43, 17.857], [3.298, 8.566, 23.289], [7.253, 10.322, 23.66], [6.073, 10.313, 20.086], [2.047, 5.07, 21.701], [0.819, 10.434, 20.035], [8.548, 8.568, 23.289], [9.697, 3.317, 23.71], [10.017, 1.568, 21.895], [0.404, 1.175, 15.326], [3.216, 6.748, 15.785], [4.444, 3.316, 23.714], [5.714, 3.457, 15.987], [0.865, 3.184, 20.002], [2.253, 1.617, 19.637], [7.254, 6.819, 23.662], [8.892, 1.445, 18.075], [8.723, 7.133, 19.625], [2.046, 8.568, 21.705], [0.634, 10.318, 22.185], [8.549, 1.568, 23.29], [1.456, 3.417, 15.743], [2.486, 7.829, 14.44], [8.983, 8.795, 17.486], [10.009, 4.664, 13.63], [4.135, 9.37, 16.562], [9.051, 7.97, 15.471], [0.922, 8.675, 18.107], [9.548, 5.068, 18.86], [9.202, 3.591, 16.478], [5.018, 10.266, 18.272], [6.062, 2.335, 14.418], [2.614, 9.806, 14.443], [2.49, 5.062, 16.338], [5.028, 0.67, 14.75], [9.739, 2.951, 14.807], [9.785, 1.0, 12.53], [0.298, 6.606, 13.44], [0.598, 9.799, 14.543]]}, "run_times": ["melt and quench of 2 cells with the learned potential PET-MAD, 64 runs (162 atoms): 2,016 to 4,498 s each on 4 vCPUs (AMD EPYC, Intel Xeon).", "r²SCAN relaxation, 128 runs (162 atoms): 100 to 1,011 s each on 16 vCPUs (AMD EPYC, Intel Xeon).", "HSE06 single point, 4 runs (162 atoms): 415 to 846 s each on 16 vCPUs (AMD EPYC, Intel Xeon)."]}